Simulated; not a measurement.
{"material": "amorphous CaMgO₂ on GaN", "family": "amorphous insulators on GaN and silicon carbide", "design": {"channel": "GaN", "host": "Ca", "guest": "Mg", "share": 0.5, "nitrogen": 0}, "what": "one cell of amorphous CaMgO₂", "formula": "Ca30Mg30O60", "method": "Quenched from the melt with the learned potential PET-MAD, which also gave the vibrations, and relaxed with its cell in r²SCAN (our DFT code). The gap with vibrations is from one snapshot, so its difference from the gap at rest is noisy. A gap is at Γ. It passes over one filled level for every 20 anions, and up to as many empty ones that are spread over fewer than ten atoms. The optical permittivity is from r²SCAN in VASP.", "check_against_measurements": {"summary": "Barriers for holes were compared with 18 photoemission values from three groups, mostly of simple oxides on GaN. A change of insulator within one group's values was 0.63 eV off, against 1.03 eV for predicting no change, but among the metal oxides alone it was hardly better than predicting no change. Barriers for electrons failed the same check (1.6 eV off, no better than no change), and oxynitrides, the interface's own dipole and the other properties are unchecked.", "properties": {"barrier for holes": {"bar": "missed, with an error in a change of 0.63 eV, where 0.5 was allowed and predicting no change gives 1.03", "least_change_taken_as_resolved": "0.65 eV"}}, "failed": {"barrier for electrons": "an error in a change of 1.63 eV, against a bar of 0.50 and 1.60 for predicting no change"}}, "known_limit": "Against 12 measured cases on GaN and SiC, ten of this method's conduction edges were within about 0.8 eV, as often high as low. MgO's was about 3 eV too low, and that of an oxide of Al and Ti 1.5 eV too high. So a change in the barrier for electrons between insulators was no better than predicting none.", "caveats": ["By our own rule, a cell is partly crystallised if its cations' strongest Bragg peak is over half a perfect crystal's. Glassy ones have 0.15 to 0.4 of it, and some lie between.", "The hybrid's gaps of these glasses can miss those of real films by about 2 eV either way. Silica's is 9.9 eV against a measured 8.9 (Afanas'ev and Stesmans, 2000), and MgO's barriers on GaN are 2.3 eV for holes and 0.1 for electrons, against a measured 1.2 and 2.8 (Supardan and colleagues, 2019)."], "quench_ps": 13.8, "partly_crystallised": false, "density_g_cm3": 2.827, "optical_permittivity_zz": 3.093, "gap_ev": {"r2scan": 3.147, "hse06": 4.109, "dielectric_dependent_pbe0": 5.48, "dielectric_dependent_pbe0_with_vibrations": 5.272}, "cations": {"Ca": {"anions_around": 5.433, "median_bond_angstrom": 2.355}, "Mg": {"anions_around": 4.1, "median_bond_angstrom": 1.982}}, "largest_force_left_ev_angstrom": 0.045, "structure_from_learned_potential": {"lattice_angstrom": [[11.992, 0.0, 0.0], [0.0, 11.992, 0.0], [0.0, 0.0, 11.992]], "sites_fractional": [["O", 0.9911, 0.5055, 0.5777], ["O", 0.1592, 0.6466, 0.6724], ["O", 0.2819, 0.5028, 0.9366], ["O", 0.8856, 0.2623, 0.5921], ["O", 0.2974, 0.0039, 0.7867], ["O", 0.8313, 0.4797, 0.7812], ["O", 0.1011, 0.9037, 0.6483], ["Mg", 0.9631, 0.5989, 0.4419], ["Mg", 0.6834, 0.1825, 0.2297], ["Mg", 0.568, 0.5275, 0.7178], ["O", 0.8138, 0.6602, 0.4361], ["O", 0.3427, 0.7052, 0.2733], ["O", 0.2597, 0.452, 0.2174], ["O", 0.4756, 0.838, 0.7276], ["Ca", 0.9142, 0.8964, 0.5818], ["O", 0.9964, 0.4875, 0.3145], ["Ca", 0.8375, 0.176, 0.7775], ["Ca", 0.856, 0.8809, 0.8337], ["Mg", 0.077, 0.2287, 0.9298], ["Mg", 0.1661, 0.3971, 0.3449], ["O", 0.2201, 0.3786, 0.6077], ["Mg", 0.0739, 0.055, 0.7181], ["Mg", 0.7714, 0.6304, 0.7933], ["Ca", 0.4608, 0.5124, 0.9726], ["Mg", 0.3549, 0.5475, 0.3112], ["Mg", 0.9695, 0.1427, 0.5141], ["Ca", 0.7966, 0.4267, 0.6043], ["Mg", 0.9289, 0.4537, 0.9064], ["O", 0.7305, 0.5666, 0.2287], ["Ca", 0.1719, 0.9941, 0.486], ["Ca", 0.3413, 0.6986, 0.7053], ["Ca", 0.8795, 0.3383, 0.3902], ["Mg", 0.2739, 0.1507, 0.843], ["O", 0.3325, 0.0691, 0.5435], ["Mg", 0.5689, 0.3309, 0.4461], ["Mg", 0.3594, 0.9467, 0.6464], ["Ca", 0.1569, 0.4481, 0.0673], ["O", 0.9336, 0.7821, 0.2112], ["O", 0.4122, 0.5289, 0.6944], ["O", 0.0998, 0.0702, 0.8885], ["Mg", 0.8684, 0.4736, 0.1989], ["O", 0.1728, 0.2738, 0.8147], ["Ca", 0.5887, 0.7765, 0.8921], ["O", 0.3019, 0.8228, 0.5459], ["O", 0.4496, 0.2732, 0.5408], ["Ca", 0.303, 0.3962, 0.7871], ["Mg", 0.677, 0.0795, 0.9518], ["O", 0.5129, 0.6773, 0.0404], ["O", 0.4143, 0.2433, 0.8595], ["Mg", 0.2584, 0.2247, 0.5414], ["Ca", 0.3779, 0.445, 0.5289], ["O", 0.7954, 0.3157, 0.2139], ["Ca", 0.3132, 0.7163, 0.0711], ["Ca", 0.895, 0.2256, 0.0798], ["O", 0.0358, 0.5679, 0.8703], ["O", 0.1429, 0.6421, 0.0814], ["O", 0.5379, 0.7475, 0.4543], ["Mg", 0.0259, 0.8659, 0.324], ["Ca", 0.7039, 0.6008, 0.0419], ["O", 0.6577, 0.6516, 0.6662], ["Mg", 0.1555, 0.5225, 0.5664], ["Ca", 0.0529, 0.3228, 0.6746], ["Ca", 0.1367, 0.148, 0.2325], ["O", 0.508, 0.3766, 0.0842], ["O", 0.2321, 0.5322, 0.425], ["O", 0.4555, 0.936, 0.3169], ["Mg", 0.9938, 0.0052, 0.9976], ["Ca", 0.6514, 0.9116, 0.3887], ["Ca", 0.5, 0.0262, 0.1332], ["Mg", 0.701, 0.3885, 0.8307], ["O", 0.709, 0.4107, 0.4373], ["O", 0.6302, 0.3824, 0.6827], ["O", 0.0833, 0.2705, 0.0867], ["Mg", 0.5784, 0.7921, 0.6084], ["Mg", 0.3911, 0.8011, 0.4101], ["O", 0.061, 0.7356, 0.4296], ["O", 0.8855, 0.7252, 0.7002], ["Ca", 0.5125, 0.7747, 0.2002], ["O", 0.9651, 0.9859, 0.4306], ["Mg", 0.1809, 0.6222, 0.9016], ["O", 0.8324, 0.0387, 0.9545], ["O", 0.7192, 0.8674, 0.5634], ["Mg", 0.1484, 0.7693, 0.5656], ["Mg", 0.5362, 0.256, 0.9777], ["O", 0.624, 0.5285, 0.8759], ["O", 0.912, 0.028, 0.7069], ["Mg", 0.9077, 0.0746, 0.305], ["O", 0.6201, 0.1568, 0.0816], ["Ca", 0.6368, 0.5875, 0.4119], ["O", 0.7644, 0.7338, 0.9223], ["O", 0.1108, 0.1534, 0.5929], ["Ca", 0.971, 0.6935, 0.0314], ["O", 0.6882, 0.8133, 0.2329], ["Ca", 0.3999, 0.9116, 0.9028], ["Mg", 0.8038, 0.7088, 0.2776], ["O", 0.5774, 0.9518, 0.9572], ["O", 0.9917, 0.2013, 0.3595], ["O", 0.9646, 0.0529, 0.1528], ["O", 0.7499, 0.0462, 0.2806], ["O", 0.6635, 0.2252, 0.8598], ["O", 0.0006, 0.8539, 0.9422], ["Ca", 0.1497, 0.878, 0.8347], ["Ca", 0.5283, 0.2315, 0.7079], ["Ca", 0.8068, 0.9245, 0.1375], ["Ca", 0.1431, 0.6441, 0.2754], ["O", 0.5541, 0.2387, 0.3111], ["Ca", 0.3811, 0.3008, 0.2145], ["O", 0.4868, 0.4702, 0.367], ["O", 0.28, 0.7531, 0.882], ["Mg", 0.0001, 0.6082, 0.7165], ["O", 0.9305, 0.2895, 0.8943], ["O", 0.3734, 0.8897, 0.0911], ["Mg", 0.3071, 0.9535, 0.2247], ["Mg", 0.7778, 0.7175, 0.5796], ["Ca", 0.6239, 0.4088, 0.2308], ["O", 0.2509, 0.257, 0.3738], ["O", 0.8786, 0.5152, 0.0467], ["Ca", 0.4154, 0.1252, 0.3887], ["O", 0.3404, 0.1157, 0.1961], ["O", 0.1678, 0.9488, 0.3006]]}, "structure_after_r2scan": {"lattice_angstrom": [[12.264, -0.33, -0.226], [-0.33, 12.082, -0.313], [-0.226, -0.313, 11.484]], "sites_fractional": [["O", 0.9733, 0.501, 0.5512], ["O", 0.1535, 0.6328, 0.662], ["O", 0.2934, 0.5323, 0.9117], ["O", 0.9008, 0.2567, 0.6214], ["O", 0.3103, 0.0139, 0.8079], ["O", 0.8193, 0.4699, 0.7852], ["O", 0.1029, 0.9007, 0.6575], ["Mg", 0.9474, 0.6175, 0.4341], ["Mg", 0.6881, 0.1886, 0.239], ["Mg", 0.564, 0.5182, 0.7046], ["O", 0.8118, 0.6931, 0.4411], ["O", 0.3404, 0.7027, 0.2739], ["O", 0.292, 0.4437, 0.1752], ["O", 0.4763, 0.8441, 0.7301], ["Ca", 0.9212, 0.889, 0.5664], ["O", 0.977, 0.5174, 0.2993], ["Ca", 0.8433, 0.1649, 0.7889], ["Ca", 0.8498, 0.8745, 0.8205], ["Mg", 0.092, 0.2278, 0.9639], ["Mg", 0.1801, 0.3755, 0.2801], ["O", 0.2071, 0.3775, 0.6107], ["Mg", 0.0707, 0.0512, 0.7253], ["Mg", 0.7681, 0.6205, 0.8049], ["Ca", 0.4574, 0.4984, 0.9836], ["Mg", 0.3575, 0.5468, 0.2953], ["Mg", 0.9776, 0.1513, 0.5204], ["Ca", 0.8024, 0.4038, 0.606], ["Mg", 0.9237, 0.4456, 0.9089], ["O", 0.7233, 0.5735, 0.2312], ["Ca", 0.1745, 0.9854, 0.4958], ["Ca", 0.3484, 0.697, 0.6898], ["Ca", 0.8986, 0.3658, 0.3892], ["Mg", 0.285, 0.1635, 0.8593], ["O", 0.3359, 0.0713, 0.5565], ["Mg", 0.5731, 0.3423, 0.4776], ["Mg", 0.3582, 0.9488, 0.658], ["Ca", 0.1697, 0.4543, 0.0247], ["O", 0.9149, 0.7978, 0.2019], ["O", 0.4137, 0.531, 0.6687], ["O", 0.1019, 0.0769, 0.9004], ["Mg", 0.8544, 0.4894, 0.1889], ["O", 0.1942, 0.2936, 0.8648], ["Ca", 0.5867, 0.7686, 0.8906], ["O", 0.2969, 0.8223, 0.5479], ["O", 0.4319, 0.2783, 0.5438], ["Ca", 0.3192, 0.4002, 0.7733], ["Mg", 0.6747, 0.0769, 0.9539], ["O", 0.5077, 0.6724, 0.0338], ["O", 0.4242, 0.2595, 0.8574], ["Mg", 0.2529, 0.2253, 0.5426], ["Ca", 0.357, 0.4335, 0.5037], ["O", 0.7967, 0.3274, 0.215], ["Ca", 0.3038, 0.7002, 0.0501], ["Ca", 0.9178, 0.2369, 0.1137], ["O", 0.0516, 0.5126, 0.8371], ["O", 0.1332, 0.6368, 0.0815], ["O", 0.5381, 0.7575, 0.4566], ["Mg", 0.0256, 0.8715, 0.3121], ["Ca", 0.6902, 0.602, 0.0435], ["O", 0.6497, 0.6555, 0.6759], ["Mg", 0.1374, 0.5031, 0.5412], ["Ca", 0.0638, 0.3255, 0.7183], ["Ca", 0.1427, 0.1334, 0.243], ["O", 0.5245, 0.3753, 0.0913], ["O", 0.219, 0.5123, 0.3951], ["O", 0.4564, 0.9404, 0.3283], ["Mg", 0.9824, 0.0075, 0.9935], ["Ca", 0.6521, 0.9147, 0.3976], ["Ca", 0.5083, 0.0237, 0.1485], ["Mg", 0.6871, 0.3794, 0.8208], ["O", 0.712, 0.4272, 0.4404], ["O", 0.6212, 0.3687, 0.6591], ["O", 0.1039, 0.2893, 0.1304], ["Mg", 0.5821, 0.7978, 0.6179], ["Mg", 0.3924, 0.8054, 0.4138], ["O", 0.056, 0.7481, 0.4281], ["O", 0.8859, 0.7045, 0.7118], ["Ca", 0.5017, 0.775, 0.1978], ["O", 0.9739, 0.9914, 0.4263], ["Mg", 0.1809, 0.6151, 0.8376], ["O", 0.8242, 0.0327, 0.9463], ["O", 0.7267, 0.8709, 0.594], ["Mg", 0.1461, 0.766, 0.5732], ["Mg", 0.5484, 0.2574, 0.9782], ["O", 0.6131, 0.5129, 0.872], ["O", 0.9162, 0.0214, 0.7049], ["Mg", 0.9036, 0.0725, 0.3039], ["O", 0.6153, 0.158, 0.0847], ["Ca", 0.6325, 0.5986, 0.4158], ["O", 0.7586, 0.7389, 0.9312], ["O", 0.119, 0.1493, 0.6057], ["Ca", 0.9683, 0.7043, 0.0366], ["O", 0.677, 0.8145, 0.2349], ["Ca", 0.4075, 0.9062, 0.9092], ["Mg", 0.7944, 0.7222, 0.2766], ["O", 0.588, 0.9391, 0.9801], ["O", 0.9796, 0.2119, 0.3617], ["O", 0.9718, 0.0629, 0.1527], ["O", 0.7466, 0.048, 0.2763], ["O", 0.6624, 0.2174, 0.8529], ["O", 0.9973, 0.8567, 0.9372], ["Ca", 0.1551, 0.8907, 0.8535], ["Ca", 0.5134, 0.2127, 0.6994], ["Ca", 0.7798, 0.9147, 0.1168], ["Ca", 0.1396, 0.6409, 0.2785], ["O", 0.5635, 0.2376, 0.3313], ["Ca", 0.3985, 0.2957, 0.2091], ["O", 0.4841, 0.4743, 0.3675], ["O", 0.2718, 0.7582, 0.8621], ["Mg", 0.989, 0.5879, 0.7029], ["O", 0.9502, 0.2857, 0.9187], ["O", 0.3742, 0.8774, 0.0927], ["Mg", 0.3089, 0.9491, 0.2236], ["Mg", 0.7725, 0.7191, 0.5966], ["Ca", 0.6319, 0.4075, 0.2496], ["O", 0.254, 0.2585, 0.3676], ["O", 0.8651, 0.5336, 0.0331], ["Ca", 0.4163, 0.1295, 0.3958], ["O", 0.3477, 0.1089, 0.1939], ["O", 0.1715, 0.9494, 0.2983]]}, "run_times": ["r²SCAN and HSE06 on the channel's crystal in our DFT code (4 atoms): 11 s on 16 vCPUs (Intel Xeon).", "melt, quench and vibrations of the glass with PET-MAD, 6 runs (120 atoms): 2,224 to 3,639 s each on 4 vCPUs (AMD EPYC).", "r²SCAN relaxation of the glass in our DFT code, 6 runs (120 atoms): 100 to 439 s each on 16 vCPUs (AMD EPYC, Intel Xeon).", "levels of the glass in our DFT code, once with HSE06 and twice with dielectric-dependent PBE0, 6 runs (120 atoms): 294 to 620 s each on 16 vCPUs (AMD EPYC).", "melt and quench of the insulator on the channel with PET-MAD, 10 runs (305 atoms): 1,133 to 4,837 s each on 16 vCPUs (AMD EPYC, Intel Xeon).", "r²SCAN relaxation of the stack in our DFT code, 10 runs (395 atoms): 416 to 1,172 s each on 16 vCPUs (AMD EPYC, Intel Xeon)."]}